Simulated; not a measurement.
{"formula": "V2Te2O9", "space_group": "P2_1/c", "property": "point defect", "of": {"defect": "interstitial V"}, "method": {"name": "r²SCAN supercell at one k-point, searched from several starting structures in PBEsol, corrected for its size, and set against HSE06's band edges", "program": "VASP 6.6.1, with our DFT code for the band edges and the permittivity, and pydefect 0.10.1 for the correction"}, "notes": ["Charges from +5 to +1 were calculated, in a supercell of 104 atoms whose images lie 12.0 Å apart. There, at one mean-value k-point, away from Γ, VASP relaxed 29 defect structures with PBEsol, and then, with r²SCAN, the best at each charge that the defect held. A relaxation stops, often at its first step in the second functional, once it is predicted to gain under 4 meV more in the first or 8 meV in the second, and that gain is counted. One that runs out of steps may have up to 50 meV left. The size correction (after Kumagai and Oba) uses a static permittivity of 14 to 22 by axis.", "The remaining notes are on the crystal's structure and ground state.", "In our tests on thirteen oxides of pentavalent V, the gap in r²SCAN was from 13% narrower than the measured one to 30% wider, and more often wider."], "caution": "Some of these results are doubtful; see the notes after them.", "values": {"host_band_gap_eV": 3.23, "stable_charges": [5, 4, 2, 1, 0], "further_charges_may_be_stable": true, "transition_levels": [{"charges": "+5/+4", "above_valence_band_eV": 1.49, "below_conduction_band_eV": 1.74}, {"charges": "+4/+2", "above_valence_band_eV": 1.86, "below_conduction_band_eV": 1.37}, {"charges": "+2/+1", "above_valence_band_eV": 2.24, "below_conduction_band_eV": 0.99}, {"charges": "+1/0", "above_valence_band_eV": null, "below_conduction_band_eV": null}], "formation_energy_with_fermi_level_at_valence_band_top_eV": {"+5": -7.5, "+4": -6.0, "+3": -4.1, "+2": -2.28, "+1": -0.04, "0": null}, "formation_energy_with_fermi_level_in_mid_gap_eV": 0.46, "growth_for_these_energies": {"favours_the_defect": "most", "chemical_potentials_from_elements_at_0_K_eV": {"V": -5.34}, "in_equilibrium_with": ["solid V₂O₅ from our own calculations", "solid VO(TeO₃) from the Materials Project"]}, "opposite_growth": {"chemical_potentials_from_elements_at_0_K_eV": {"V": -5.94}, "in_equilibrium_with": ["O₂ gas at 1000 K and 1 bar", "solid TeO₂ from our own calculations"], "adds_to_formation_energy_eV": 0.6}, "unpaired_electrons": {"+5": 0, "+4": 1, "+2": null, "+1": 2}, "capture_of_a_carrier": {"charge_before": 5, "captures": "electron", "zero_phonon_line_eV": 1.74, "relaxation_energy_eV": 0.56, "mean_phonon_energy_meV": 53, "huang_rhys_factor": 10.5, "classical_barrier_to_nonradiative_capture_eV": 0.63, "emission_peak_if_radiative_eV": 1.18, "emission_width_at_300_K_eV": 0.46}}, "structure": {"cell": {"a": 7.23, "b": 9.583, "c": 10.112, "beta": 93.96}, "sites": [["V", "4e", -0.0012, 0.249, 0.0397], ["V", "4e", 0.2915, 0.537, 0.2645], ["Te", "4e", 0.1377, 0.0205, 0.2881], ["Te", "4e", 0.4565, 0.2207, 0.5623], ["O", "4e", 0.0727, 0.6378, 0.57], ["O", "4e", 0.0611, 0.6394, 0.3058], ["O", "4e", 0.0951, 0.0601, 0.6739], ["O", "4e", 0.1695, 0.1512, 0.4292], ["O", "4e", 0.1906, 0.6417, 0.9498], ["O", "4e", 0.2435, 0.1963, 0.125], ["O", "4e", 0.3472, 0.0422, 0.8983], ["O", "4e", 0.4081, 0.7024, 0.2802], ["O", "4e", 0.4452, 0.0418, 0.6433]], "relaxed_in": "r²SCAN", "starting_structure": "a measured one from the Crystallography Open Database"}, "ground_state": {"method": "r²SCAN", "program": "our DFT code", "energy_above_hull_meV_per_atom": 0, "magnetic_order": "none"}, "notes_on_the_results": {"notes": ["Aligned by the mean electrostatic potential, HSE06's valence-band top lies 0.51 eV below r²SCAN's, and its conduction-band bottom 0.56 eV above r²SCAN's, whose gap is 2.16 eV with the supercell's settings. These values leave out spin–orbit coupling, which hardly changes the ground state's gap. Unless it is said below, a deep level stays put while those edges move, so its depth changes by that edge's shift.", "The level (+4/+2) takes more than one electron at once, but there the charge +3 lies 0.04 eV higher, so near that a negative U isn't shown. The level (+1/0) isn't given: a further electron may well be held like the one before it, but this method can't show how deeply. It isn't known whether the defect can turn negative.", "At a charge of +2, with one unpaired electron and 82% of the atoms' spin on three V, it has 5 O at 1.70 to 2.02 Å. At a charge of +4, with one unpaired electron and 77% of the atoms' spin on two V, it has 5 O at 1.72 to 2.09 Å. At a charge of +1, with two unpaired electrons and 85% of the atoms' spin on four V, it has 3 O at 1.68 to 1.92 Å, and one V atom has moved 1.0 Å away from it. At a charge of +5, it has 4 O at 1.68 to 1.90 Å.", "From its element at 0 K, whatever else that would form, it costs 5.34 eV less.", "At a charge of +5 the defect can capture an electron from the conduction-band bottom, which frees 1.74 eV. The atoms then move, by 3.3 amu^½ Å in mass-weighted distance, and give 0.56 eV to phonons, so the emission peaks at 1.18 eV. Of that relaxation, 0.16 eV is the correction for the cell's size, mostly for the ions' polarisation beyond it. The motion and its forces are only those within the cell. By the forces that set off that motion, the phonons' mean energy is 53 meV, and so the Huang–Rhys factor is 10. That makes the band 0.40 eV wide at half its height in the cold, and 0.46 eV at 300 K. The two states' parabolas cross 0.63 eV up, which is the classical barrier to capture without light. Any error in HSE06's gap passes into these energies. Stiff modes rule the phonons' mean energy, so the Huang–Rhys factor is a lower bound. This isn't the light of a transition within V's own d or f shells, which wasn't calculated. The electron is taken from its band's edge, though by this method it first traps itself in this crystal, by 0.60 eV, which would lower the zero-phonon line by as much. In our tests in GaN, this method's emission peaks were 0.15 to 0.9 eV too low.", "Where V has a partly filled d or f shell, its levels are less sure, since r²SCAN misplaces such a shell. The spin isn't settled, since with three unpaired electrons the charge of +2 lies only about 0.02 eV higher than with one. At a charge of +5 the correction for the cell's size is 1.9 eV. It takes the charge as a point, and hasn't been tested here at so high a charge, so what rests on that state is less sure than usual.", "These numbers aren't settled, and are only for information. With the Fermi level at the valence-band top, the formation energy came out at 3.08 eV or less at a charge of 0. A bound isn't a run's energy, but that of the next charge with a weakly bound carrier added.", "O₂ is taken as no richer than at 1000 K and 1 bar, and all else is at 0 K. With the Fermi level less than 1.50 eV above the valence-band top its energy is below zero, so it would form until it had pushed the Fermi level back.", "The size correction reaches 1.9 eV, so the energy at a charge of +5 is less sure. Only its likeliest places were calculated, so a lower one may have been missed. Only the nearest neighbours are listed, so longer bonds may be left out. In such a compound of V, HSE06's gap may be too wide as well as too narrow, and the levels' depths err with it. The edges' error also passes into the formation energies of charged states, and of those with a shallow or localised carrier."], "on_the_method": {"known_error": "This sort of defect wasn't checked systematically, but donors' levels deeper than 0.1 eV were 0.4 eV from measured ones on average, and anion vacancies' 0.6 eV; formation energies were 0.5 eV off for Schottky and Frenkel pairs, nearly all in halides, and a like calculation of neutral oxygen vacancies was 0.8 eV off."}}, "run_times": {"this_property": ["Our DFT code, r²SCAN single point (52 atoms, 16 k-points): 13 s on 16 vCPUs (AMD EPYC).", "Our DFT code, HSE06 single point with band energies (52 atoms, 16 k-points, bands at 3 k-points): 6.9 min on 32 vCPUs (AMD EPYC).", "Our DFT code, r²SCAN single point with band energies (52 atoms, 36 k-points, bands at 4 k-points): 22 s on 16 vCPUs (AMD EPYC).", "Our DFT code, r²SCAN DFPT Γ-point phonons, permittivity and Born charges with their ground state (52 atoms, 24 k-points, further k-points of its own for the field's response): 5.8 min on 16 vCPUs (AMD EPYC).", "pydefect, finite-size charge corrections, 39 runs: 2 to 3 s each on 4 vCPUs, summing to 87 s.", "Its runs, timed or not, include those on the perfect crystal, and any on an element, but not those behind its hull of competing phases."]}}